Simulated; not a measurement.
{"formula": "KIrF6", "space_group": "R-3", "property": "infrared spectrum", "method": {"name": "r²SCAN, from the harmonic vibrations at Γ and the Born charges, with those charges from Berry phases, and with the electronic permittivity in HSE06", "program": "dft", "known_error": "In our tests of r²SCAN on 200 measured infrared and Raman lines of 41 crystals, half of the frequencies were within 1.6% and nine in ten within 7%, soft ones worst, but no intensity was compared with a measurement; none of those tests was on a magnet."}, "notes": ["In our tests HSE06's electronic permittivity was 5% below the measured one in MnO, and 7 to 25% below PBEsol+U's in four oxides.", "By symmetry, the optical modes are 3Ag + 3Eg, seen in Raman spectra alone; and 4Au + 4Eu, seen in infrared spectra alone.", "Only a few kinds of bond are examined in naming a mode's motion, so it may also stretch others.", "The magnetic order has less symmetry than the atoms, and the modes are averaged over its domains, so any splitting that it causes is left out.", "The lines are at their harmonic, transverse frequencies. Stability away from Γ wasn't calculated. Intensities are areas, averaged over directions and for a mole of the formula as it's written. A relative one has the largest as 100, and is null where symmetry forbids the line. Brackets give the direction of the field that is absorbed. Only the main shares of the kinetic energy are given.", "The values leave out spin–orbit coupling.", "The remaining notes are on the crystal's structure and ground state.", "The magnetic orders were compared without spin–orbit coupling, which is strong on Ir, and can change which is lowest.", "r²SCAN can choose the wrong magnetic order, or give one to a crystal that really has none."], "caution": "The crystal's structure or ground state is in some doubt; see the notes after the results.", "values": {"infrared_active_lines": 8, "strongest_line_cm-1": 622, "its_intensity_km_per_mol": 751, "total_intensity_km_per_mol": 1437, "highest_polar_longitudinal_frequency_cm-1": 678, "lines": [{"frequency_cm-1": 77, "symmetry": "Ag", "relative_intensity": null, "raman_active": true, "kinetic_energy": "F 100%", "motion": "turns IrF₆ groups"}, {"frequency_cm-1": 93, "symmetry": "Eu (⊥ c)", "relative_intensity": 13, "raman_active": false, "kinetic_energy": "K 88%"}, {"frequency_cm-1": 96, "symmetry": "Eg", "relative_intensity": null, "raman_active": true, "kinetic_energy": "F 100%", "motion": "turns IrF₆ groups"}, {"frequency_cm-1": 108, "symmetry": "Au (∥ c)", "relative_intensity": 9, "raman_active": false, "kinetic_energy": "K 89%"}, {"frequency_cm-1": 198, "symmetry": "Ag", "relative_intensity": null, "raman_active": true, "kinetic_energy": "F 100%", "motion": "bends IrF₆ groups"}, {"frequency_cm-1": 220, "symmetry": "Au (∥ c)", "relative_intensity": 0, "raman_active": false, "kinetic_energy": "F 100%", "motion": "bends IrF₆ groups"}, {"frequency_cm-1": 235, "symmetry": "Eg", "relative_intensity": null, "raman_active": true, "kinetic_energy": "F 100%", "motion": "bends IrF₆ groups"}, {"frequency_cm-1": 237, "symmetry": "Eu (⊥ c)", "relative_intensity": 2, "raman_active": false, "kinetic_energy": "F 96%", "motion": "bends IrF₆ groups"}, {"frequency_cm-1": 259, "symmetry": "Eu (⊥ c)", "relative_intensity": 7, "raman_active": false, "kinetic_energy": "F 83%, Ir 17%", "motion": "bends IrF₆ groups"}, {"frequency_cm-1": 282, "symmetry": "Au (∥ c)", "relative_intensity": 5, "raman_active": false, "kinetic_energy": "F 80%, Ir 20%", "motion": "bends IrF₆ groups"}, {"frequency_cm-1": 496, "symmetry": "Eg", "relative_intensity": null, "raman_active": true, "kinetic_energy": "F 100%", "motion": "stretches Ir–F antisymmetrically"}, {"frequency_cm-1": 616, "symmetry": "Au (∥ c)", "relative_intensity": 56, "raman_active": false, "kinetic_energy": "F 82%, Ir 18%", "motion": "stretches Ir–F antisymmetrically"}, {"frequency_cm-1": 622, "symmetry": "Eu (⊥ c)", "relative_intensity": 100, "raman_active": false, "kinetic_energy": "F 83%, Ir 17%", "motion": "stretches Ir–F antisymmetrically"}, {"frequency_cm-1": 661, "symmetry": "Ag", "relative_intensity": null, "raman_active": true, "kinetic_energy": "F 100%", "motion": "stretches Ir–F symmetrically"}]}, "structure": {"cell": {"a": 7.437, "c": 7.307}, "sites": [["K", "3a", 0, 0, 0], ["Ir", "3b", 0, 0, 0.5], ["F", "18f", 0.0632, 0.2295, 0.6524]], "relaxed_in": "r²SCAN", "starting_structure": "a calculated one from the Materials Cloud three-dimensional crystals database, as copied in the data set Massive Atomic Diversity"}, "ground_state": {"method": "r²SCAN", "program": "dft", "energy_above_hull_meV_per_atom": 0, "magnetic_order": "antiferromagnetic"}, "notes_on_the_results": {"notes": ["The Born charges, as means over directions and each element's atoms, are 1.32 for K, 3.99 for Ir and −0.89 for F. A line's dipole needn't follow from the mean Born charges, since their principal values run from −1.74 to −0.44 for F.", "The remaining notes are on the crystal's structure and ground state.", "In its magnetic order, a distortion strains the crystal by up to 1.6% and shifts atoms by up to 0.04 Å, which is averaged out in the structure that is given.", "Without a U, the gap in r²SCAN of a compound with moments on an open d shell can be several times too narrow.", "By the formula's charges, its Ir has four 5d electrons, and in an octahedron spin–orbit coupling usually leaves such an ion with no moment (J = 0). So the real crystal may well have no moments on Ir, and no order of them. In our tests K₂OsBr₆ and Ba₂YIrO₆ kept their moments even with the coupling, though both are really non-magnetic (Warzanowski et al., doi:10.1103/PhysRevB.108.125120, 2023; and Hammerath et al., arXiv:1707.06027, 2017)."]}, "run_times": {"this_property": ["r²SCAN finite-difference Γ-point phonons with their ground state (16 atoms, 180 k-points, spin-polarised): 11 min on 16 vCPUs (AMD EPYC).", "r²SCAN single point with Berry-phase polarisation, 25 runs (16 atoms, 240 k-points, spin-polarised): 20 to 87 s each on 16 vCPUs, summing to 21 min.", "HSE06 single point (16 atoms, 40 k-points, spin-polarised): 43 s on 16 vCPUs (AMD EPYC).", "HSE06 DFPT permittivity and Born charges with their ground state (16 atoms, 40 k-points, further k-points of its own for the field's response, spin-polarised): 5.1 min on 32 vCPUs (AMD EPYC).", "Together these used 12 vCPU-hours."]}}